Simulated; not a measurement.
{"material": "amorphous SiO₂/largely crystalline HfO₂ with an oxide layer of 75% Ac and 25% Y", "family": "dipole layers between amorphous silica and largely crystalline hafnia", "design": {"dopant": "Y", "codopant": "Ac", "share": 75}, "added_cations_1e14_per_cm2": {"Ac": 5.44, "Y": 1.81}, "method": "Learned potentials made this structure. NEP89 quenched the two films, and PET-MAD relaxed them, and then, with every mass set to 25 u, melted the middle of the stack at 5000 K, held it at 3200 K for 4.5 ps, cooled it to 1400 K in 9 ps and then to 100 K, and relaxed it. r²SCAN at 500 eV (PAW, Γ point, dipole correction) then relaxed it for up to 12 steps, towards 0.12 eV/Å. Atoms tagged 0 stayed where the potentials put them, and those tagged 2 moved as one body. The undoped stacks' and crystalline oxides' values were calculated beforehand in the DFT code, with the same PAW files. A threshold shift is the vacuum step of a blank, which is the same stack with a layer of HfO₂, less this stack's.", "check_against_measurements": "This method missed its check: for six elements, differences between mean shifts were 0.32 V off, where 0.25 was allowed and predicting no change gives 0.44. That supports a large change's direction, and not its size. The other quantities are unchecked. No measured shift was compared for Ac. Measured with Y alone, in other stacks: −0.14 V for 0.1 nm of its oxide, and −0.22 V for 0.7 nm (Zheng et al., IEEE Transactions on Electron Devices, 2022).", "limits": "There is no silicon channel, gate metal or fixed charge, and the layer was put at the interface by hand. The potentials have no explicit long-range electrostatics. PET-MAD's energies favour large dipoles more than r²SCAN's do, so it probably exaggerates differences between layers. The slab's free faces can set its gap. The melt's height is fixed by an assumed volume for each oxide, which the added thickness mostly repeats.", "note": "This is one small glass. Its step scatters from glass to glass by 0.6 to 1.2 V, depending on the layer, so only the mean of many is a prediction. A state's shares are as the DFT code divides it among the atoms, and another division would give other shares.", "zero_of_the_shifts": "The blank only adds HfO₂ to HfO₂, which should shift nothing, yet its vacuum step lies 0.26 ± 0.05 V from that of the stack with no layer, for an unknown cause. So the zero of these shifts is unsure by about that much, and those from the blank were mostly more negative than the measured ones.", "threshold_shift_of_all_cells_V": {"mean": -0.555, "standard_error": 0.07, "cells": 128, "mean_from_the_stack_with_no_layer": -0.291}, "r2SCAN": {"vacuum_step_hafnia_less_silica_eV": -0.499, "slab_gap_eV": 3.75, "highest_filled_state_shares": {"Si": 0.0, "O": 0.95, "Hf": 0.05, "Ac": 0.0, "Y": 0.0}, "lowest_empty_state_shares": {"Si": 0.05, "O": 0.56, "Hf": 0.24, "Ac": 0.12, "Y": 0.03}, "threshold_shift_V": -1.342, "largest_force_left_eV_per_angstrom": 0.114, "dopants": {"Ac": {"effective_coordination_number": 6.0, "oxygen_bond_angstrom": 2.569, "share_of_its_oxygens_on_Si": 0.47, "share_of_its_oxygens_on_Hf": 0.8}, "Y": {"effective_coordination_number": 5.01, "oxygen_bond_angstrom": 2.229, "share_of_its_oxygens_on_Si": 0.67, "share_of_its_oxygens_on_Hf": 0.44}}, "Si_O_Si_bridges": 39, "oxygens_on_one_Si": 18, "O_O_bonds": 0}, "structure_from_the_learned_potentials": {"cell_angstrom": [10.5, 10.5, 30.0], "elements": "Si O O O O Si Si O O O Si O Si O O Si Si O Si Si O O O O O O O Si O O Si O O O O O O O Si O Si Si O O Si O Si O O O O Si O O O O Si O O O Si O O Si O O Si O O Si Si Si O O O O Hf O O Hf Hf O O O O O Hf O O O O O Hf O O O Hf O O O O O O Hf O O Hf Hf Hf O O O O O Hf O O Hf Hf Hf O O Hf O O Hf O O O O Hf Hf O O Hf O Hf O Hf Hf O Hf Hf O O O O O O O Ac O Ac O O Ac Ac O Ac O Y Ac O Y", "tags": "11111010010010001101010101001101001111001001101010010010000111100101101111211121121112111212112221221111212212122111111222222121212211222212222211111111111111111111", "positions_angstrom": [[1.524, 2.487, 16.944], [3.082, 9.657, 14.084], [2.714, 8.695, 11.196], [8.007, 9.639, 12.685], [0.867, 3.662, 17.882], [1.683, 9.349, 6.076], [9.122, 7.004, 9.742], [3.358, 4.165, 8.671], [4.925, 0.256, 5.833], [8.455, 8.408, 10.284], [9.61, 0.079, 6.26], [5.833, 0.377, 8.3], [4.827, 1.764, 11.048], [0.012, 7.313, 8.952], [5.95, 8.423, 5.504], [5.747, 9.278, 8.57], [7.965, 1.911, 10.151], [4.692, 3.086, 12.031], [7.364, 8.308, 6.348], [8.884, 3.36, 12.713], [2.105, 6.207, 7.919], [0.289, 1.836, 16.073], [8.967, 1.576, 6.082], [5.67, 9.562, 13.939], [4.511, 8.769, 7.625], [5.267, 8.79, 10.074], [7.072, 8.589, 7.931], [4.584, 9.181, 6.03], [8.658, 0.496, 10.545], [1.811, 0.578, 12.281], [1.116, 0.447, 8.381], [6.364, 1.842, 10.517], [8.209, 4.13, 6.772], [3.106, 8.949, 5.353], [9.95, 4.621, 13.024], [2.346, 1.288, 17.65], [8.626, 3.047, 11.123], [4.663, 0.457, 12.018], [8.014, 2.541, 7.004], [8.266, 6.064, 8.672], [8.916, 9.596, 11.297], [0.682, 6.831, 7.547], [0.907, 7.991, 6.469], [10.476, 9.338, 11.75], [4.326, 0.028, 13.595], [1.533, 2.036, 8.366], [7.178, 10.226, 13.965], [8.243, 2.182, 8.576], [1.755, 5.086, 10.483], [2.145, 10.183, 7.388], [6.48, 2.259, 6.596], [1.523, 9.852, 11.303], [10.131, 0.107, 7.818], [10.202, 5.732, 6.891], [7.434, 3.922, 13.297], [7.892, 6.78, 6.179], [8.597, 5.654, 7.123], [3.987, 2.076, 7.406], [8.492, 9.428, 5.94], [9.373, 6.289, 11.191], [2.811, 10.236, 17.832], [3.776, 6.557, 9.9], [9.611, 2.139, 13.456], [5.31, 1.259, 7.037], [0.48, 10.253, 5.382], [3.662, 1.871, 9.958], [3.064, 2.584, 8.604], [1.278, 10.35, 9.819], [4.598, 7.14, 12.232], [2.675, 5.5, 9.239], [4.109, 7.872, 10.828], [9.949, 6.269, 12.707], [10.218, 8.223, 19.971], [4.39, 10.268, 18.018], [2.052, 9.321, 22.834], [2.465, 5.776, 14.941], [9.245, 8.238, 15.762], [1.494, 2.734, 20.197], [9.051, 9.321, 22.832], [3.911, 4.9, 16.162], [2.054, 4.68, 19.675], [3.803, 8.994, 24.646], [3.93, 4.916, 20.598], [5.699, 4.17, 16.963], [0.961, 6.734, 13.018], [2.048, 1.348, 22.632], [7.598, 5.101, 17.552], [0.099, 0.219, 20.993], [5.153, 2.086, 19.481], [5.552, 4.069, 22.832], [2.292, 9.031, 16.857], [9.052, 4.072, 22.836], [6.014, 6.97, 20.596], [7.785, 9.669, 15.372], [3.801, 1.302, 24.586], [0.3, 6.554, 24.597], [3.803, 10.433, 23.116], [9.34, 1.106, 18.857], [7.302, 6.552, 24.592], [2.053, 4.072, 22.831], [0.198, 5.082, 20.89], [9.111, 5.855, 18.596], [3.755, 0.15, 20.98], [5.536, 0.198, 19.954], [0.304, 3.743, 24.645], [7.446, 5.41, 21.01], [5.551, 7.848, 24.222], [0.301, 10.435, 23.117], [5.715, 2.828, 13.725], [7.3, 3.743, 24.647], [9.488, 9.022, 17.618], [0.301, 8.996, 24.645], [9.049, 1.349, 22.635], [7.422, 3.508, 18.826], [5.22, 3.978, 19.095], [6.001, 6.06, 18.779], [0.368, 7.134, 16.367], [8.784, 9.811, 19.672], [9.221, 6.516, 20.473], [9.051, 7.849, 24.223], [9.053, 6.6, 22.638], [3.803, 6.552, 24.594], [5.551, 2.597, 24.222], [5.549, 1.348, 22.636], [0.301, 1.302, 24.589], [1.911, 0.869, 20.571], [7.3, 8.994, 24.647], [4.756, 6.759, 15.877], [5.549, 6.596, 22.639], [7.709, 7.96, 20.271], [9.052, 2.597, 24.221], [2.051, 7.85, 24.226], [7.644, 6.876, 16.249], [7.359, 0.13, 20.938], [0.302, 5.187, 23.123], [5.553, 9.319, 22.83], [3.802, 5.186, 23.121], [7.302, 1.301, 24.593], [0.831, 8.096, 18.268], [7.302, 5.184, 23.12], [2.05, 6.6, 22.641], [2.052, 2.597, 24.218], [7.303, 10.435, 23.119], [3.801, 3.743, 24.646], [0.116, 9.295, 14.742], [8.534, 3.943, 16.246], [3.449, 4.366, 18.129], [1.66, 6.432, 18.814], [7.074, 10.219, 18.438], [8.958, 6.913, 13.857], [9.317, 2.812, 20.496], [4.885, 4.525, 14.328], [6.371, 6.531, 14.012], [1.886, 9.784, 19.12], [4.412, 1.439, 14.392], [8.227, 1.597, 16.912], [0.19, 4.794, 15.684], [2.399, 3.321, 15.825], [5.805, 8.352, 17.431], [7.086, 1.322, 14.139], [0.656, 0.765, 14.051], [2.912, 5.188, 12.473], [5.174, 8.553, 19.816], [1.977, 7.982, 14.852]]}, "structure_after_r2SCAN": {"cell_angstrom": [10.5, 10.5, 30.0], "elements": "Si O O O O Si Si O O O Si O Si O O Si Si O Si Si O O O O O O O Si O O Si O O O O O O O Si O Si Si O O Si O Si O O O O Si O O O O Si O O O Si O O Si O O Si O O Si Si Si O O O O Hf O O Hf Hf O O O O O Hf O O O O O Hf O O O Hf O O O O O O Hf O O Hf Hf Hf O O O O O Hf O O Hf Hf Hf O O Hf O O Hf O O O O Hf Hf O O Hf O Hf O Hf Hf O Hf Hf O O O O O O O Ac O Ac O O Ac Ac O Ac O Y Ac O Y", "tags": "11111010010010001101010101001101001111001001101010010010000111100101101111211121121112111212112221221111212212122111111222222121212211222212222211111111111111111111", "positions_angstrom": [[1.814, 2.427, 16.892], [3.142, 9.77, 13.971], [2.758, 8.68, 11.174], [8.066, 9.554, 12.611], [1.152, 3.594, 17.828], [1.683, 9.349, 6.076], [9.147, 6.957, 9.745], [3.358, 4.165, 8.671], [4.925, 0.256, 5.833], [8.451, 8.329, 10.293], [9.61, 0.079, 6.26], [5.833, 0.377, 8.3], [4.918, 1.741, 11.006], [0.012, 7.313, 8.952], [5.95, 8.423, 5.504], [5.747, 9.278, 8.57], [8.066, 1.857, 10.15], [4.827, 3.056, 11.981], [7.364, 8.308, 6.348], [9.108, 3.287, 12.668], [2.105, 6.207, 7.919], [0.597, 1.78, 16.01], [8.967, 1.576, 6.082], [5.766, 9.553, 13.897], [4.511, 8.769, 7.625], [5.293, 8.763, 10.059], [7.072, 8.589, 7.931], [4.584, 9.181, 6.03], [8.736, 0.419, 10.476], [1.843, 0.603, 12.132], [1.116, 0.447, 8.381], [6.474, 1.794, 10.521], [8.209, 4.13, 6.772], [3.106, 8.949, 5.353], [10.194, 4.542, 12.936], [2.602, 1.23, 17.673], [8.827, 2.953, 11.078], [4.736, 0.423, 11.943], [8.014, 2.541, 7.004], [8.266, 6.064, 8.672], [8.988, 9.532, 11.251], [0.682, 6.831, 7.547], [0.907, 7.991, 6.469], [10.541, 9.245, 11.662], [4.455, 0.046, 13.533], [1.533, 2.036, 8.366], [7.294, 10.172, 13.9], [8.243, 2.182, 8.576], [1.743, 5.068, 10.452], [2.145, 10.183, 7.388], [6.48, 2.259, 6.596], [1.561, 9.819, 11.25], [10.131, 0.107, 7.818], [10.202, 5.732, 6.891], [7.643, 3.872, 13.181], [7.892, 6.78, 6.179], [8.597, 5.654, 7.123], [3.987, 2.076, 7.406], [8.492, 9.428, 5.94], [9.447, 6.183, 11.137], [3.127, 10.16, 17.636], [3.798, 6.532, 9.888], [9.817, 2.073, 13.43], [5.31, 1.259, 7.037], [0.48, 10.253, 5.382], [3.73, 1.871, 9.931], [3.064, 2.584, 8.604], [1.304, 10.264, 9.757], [4.643, 7.126, 12.21], [2.675, 5.5, 9.239], [4.136, 7.845, 10.822], [10.137, 6.188, 12.612], [10.568, 8.149, 19.736], [4.707, 10.24, 17.757], [2.458, 9.277, 22.555], [2.686, 5.713, 14.808], [9.482, 8.179, 15.589], [1.926, 2.742, 20.056], [9.457, 9.277, 22.554], [4.171, 4.859, 16.035], [2.426, 4.673, 19.54], [4.209, 8.951, 24.368], [4.339, 4.926, 20.431], [5.974, 4.041, 16.734], [1.139, 6.691, 12.882], [2.454, 1.304, 22.354], [7.866, 5.042, 17.322], [0.526, 0.189, 20.72], [5.444, 1.997, 19.254], [5.958, 4.025, 22.554], [2.565, 9.034, 16.601], [9.458, 4.029, 22.557], [6.331, 6.892, 20.317], [7.938, 9.566, 15.264], [4.207, 1.258, 24.308], [0.707, 6.51, 24.319], [4.209, 10.39, 22.837], [9.66, 1.038, 18.624], [7.708, 6.509, 24.313], [2.459, 4.028, 22.552], [0.583, 5.086, 20.641], [9.469, 5.713, 18.319], [4.126, 0.085, 20.736], [5.906, 0.119, 19.737], [0.71, 3.699, 24.367], [7.812, 5.358, 20.741], [5.957, 7.804, 23.944], [0.707, 10.392, 22.838], [5.921, 2.815, 13.65], [7.706, 3.699, 24.369], [9.784, 8.962, 17.428], [0.707, 8.952, 24.367], [9.455, 1.305, 22.357], [7.712, 3.429, 18.6], [5.56, 3.876, 18.887], [6.307, 5.979, 18.52], [0.648, 7.131, 16.147], [9.141, 9.749, 19.413], [9.548, 6.454, 20.182], [9.457, 7.805, 23.945], [9.459, 6.556, 22.36], [4.209, 6.508, 24.316], [5.957, 2.553, 23.943], [5.955, 1.304, 22.358], [0.707, 1.258, 24.31], [2.318, 0.844, 20.28], [7.706, 8.95, 24.368], [4.996, 6.706, 15.709], [5.955, 6.552, 22.36], [8.036, 7.878, 19.948], [9.458, 2.553, 23.943], [2.457, 7.806, 23.948], [7.906, 6.809, 16.08], [7.732, 0.057, 20.695], [0.708, 5.144, 22.845], [5.959, 9.275, 22.552], [4.209, 5.142, 22.843], [7.708, 1.258, 24.315], [1.174, 8.042, 18.039], [7.708, 5.141, 22.842], [2.456, 6.556, 22.363], [2.458, 2.554, 23.94], [7.709, 10.392, 22.841], [4.208, 3.7, 24.368], [0.31, 9.25, 14.549], [8.78, 3.892, 16.014], [3.774, 4.314, 17.995], [2.028, 6.38, 18.528], [7.381, 10.186, 18.22], [9.16, 6.862, 13.74], [9.723, 2.792, 20.202], [5.083, 4.502, 14.187], [6.585, 6.486, 13.838], [2.291, 9.617, 18.939], [4.6, 1.452, 14.316], [8.426, 1.543, 16.719], [0.474, 4.75, 15.683], [2.693, 3.256, 15.775], [6.1, 8.309, 17.19], [7.258, 1.266, 14.055], [0.926, 0.726, 14.034], [3.03, 5.046, 12.42], [5.506, 8.502, 19.6], [2.183, 7.918, 14.623]]}, "run_times": ["melt and quench of 2 cells with the learned potential PET-MAD, 64 runs (164 atoms): 2,298 to 8,428 s each on 4 vCPUs (AMD EPYC, Intel Xeon).", "r²SCAN relaxation, 128 runs (164 atoms): 363 to 3,059 s each on 16 vCPUs (AMD EPYC, Intel Xeon).", "HSE06 single point, 4 runs (164 atoms): 1,008 to 1,417 s each on 16 vCPUs (AMD EPYC, Intel Xeon)."]}